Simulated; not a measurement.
{"formula": "Y6MoO12", "space_group": "R-3", "property": "pair of antisites", "of": {"defect": "Mo and Y on each other's sites", "charge": 0}, "method": {"name": "r²SCAN supercell, relaxed in a fixed cell", "program": "dft", "known_error": "It wasn't checked against measurement; in seven tests a larger cell changed it by up to 0.34 eV, and may change it by more where the two atoms aren't neighbours or leave their sites."}, "notes": ["Two nearby atoms of unlike elements, from among Mo and Y, were exchanged in a supercell of 114 atoms that repeats every 11.7 Å, and all atoms were relaxed in the fixed cell.", "Only the neutral defect was calculated, though in a crystal with a gap a charged one may cost less.", "The remaining notes are on the crystal's structure and ground state.", "The gap in r²SCAN is typically 20 to 30% too narrow, by our tests."], "structure": {"cell": {"a": 9.75, "c": 9.326}, "sites": [["Y", "18f", 0.0424, 0.2551, 0.6439], ["Mo", "3a", 0, 0, 0], ["O", "18f", 0.032, 0.2235, 0.4003], ["O", "18f", 0.0382, 0.1828, 0.888]], "relaxed_in": "r²SCAN", "starting_structure": "a calculated one from the Materials Cloud three-dimensional crystals database, as copied in the data set Massive Atomic Diversity"}, "values": {"energy_to_exchange_two_nearby_atoms_eV": 1.56}, "ground_state": {"method": "r²SCAN", "program": "dft", "energy_above_hull_meV_per_atom": 0, "magnetic_order": "none"}, "notes_on_the_results": {"notes": ["The cheapest pair is Mo–Y (4.04 Å), whose exchange takes 1.56 eV.", "The mean distance to the atoms that were nearest to each site goes from 1.93 to 2.26 Å with Y on Mo's site and from 2.29 to 1.95 Å with Mo on Y's site. The distances that shorten by 0.4 Å or more, to under 3.6 Å, are 2 Mo–O from 2.40 to 1.86 Å, 1 O–O from 3.22 to 2.54 Å, 1 O–O from 3.07 to 2.55 Å, 1 O–O from 3.33 to 2.86 Å, 1 O–O from 3.66 to 2.86 Å, 1 O–O from 3.53 to 3.10 Å and 2 more, which may include new bonds. One O atom moves by 0.6 Å.", "The crystal's gap in r²SCAN is 2.63 eV, and the swap leaves no level deep in it, and no free electrons or holes.", "A learned potential (PET-OMat) gave DFT its first guesses, and found no other low minimum by pushing the atoms around this pair, leaving aside any in which it goes back. Also relaxed: Mo–Y (3.58 Å), 0.40 eV higher."]}, "run_times": {"this_property": ["The learned potential PET-OMat, relaxations of a supercell with an antisite pair (114 atoms, 2 defect positions): 69 s on 16 vCPUs (Intel Xeon).", "r²SCAN relaxation in a fixed cell, 4 runs (114 atoms, 4 k-points): from 2.8 min (7 steps) to 5.5 min (4 steps) on 16 vCPUs, summing to 17 min.", "r²SCAN single point, 7 runs (114 atoms): from 99 s (4 k-points, spin-polarised) to 4.0 min (12 k-points) on 16 vCPUs, summing to 18 min.", "r²SCAN single point, 2 runs (19 atoms): 9 s (24 k-points) and 21 s (72 k-points) on 4 vCPUs (Intel Xeon).", "Together these used 9.7 vCPU-hours.", "Its runs, timed or not, include those on the perfect crystal."]}}